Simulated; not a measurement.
{"formula": "VN", "space_group": "Fm-3m", "property": "dilute substitutional solute", "of": {"solute": "Sr", "on_the_site_of": "V"}, "method": {"name": "r²SCAN supercell, relaxed in a fixed cell and corrected for its strain", "program": "dft", "known_error": "In pure non-magnetic metals, plain r²SCAN missed 22 measured heats of solution by 0.13 eV on average and up to 0.5, 32 changes of volume by 0.6 Å³ and up to 3.8, with transition metals' the worst, and 18 bindings with a vacancy by 0.07 eV and up to 0.2, and all three heats at saturation were 0.3 to 0.7 eV too high; no compound was checked; no magnet was checked in this functional."}, "notes": ["One atom of Sr took the place of one of V in an antiferromagnetic supercell of 88 atoms that repeats every 9.7 Å, and the atoms were relaxed in the fixed cell.", "No site between the atoms was calculated. Each relaxation kept its starting symmetry, so a lower form with less would have been missed. Zero-point motion and the entropy of vibrations are left out.", "The remaining notes are on the crystal's structure and ground state.", "A real form can lie above another if it is made at high pressure or temperature. DFT can also misrank two forms, as r²SCAN puts rutile above anatase, and hcp Co above bcc.", "r²SCAN can give a metal moments that are too large, or that the real one lacks, and can choose the wrong order."], "caution": "Some of these results are doubtful; see the notes after them.", "values": {"replaces": "V", "heat_of_solution_from_its_element_eV": 2.33, "chemical_potential_of_the_replaced_atom_for_that_heat_from_its_element_eV": -1.42, "heat_of_solution_at_saturation_eV": 4.14, "change_of_volume_Å3_per_solute_atom": 14.1}, "structure": {"cell": {"a": 4.148}, "sites": [["V", "4a", 0, 0, 0], ["N", "4b", 0.5, 0.5, 0.5]], "relaxed_in": "r²SCAN", "starting_structure": "a measured one from the Crystallography Open Database"}, "ground_state": {"method": "r²SCAN", "program": "dft", "energy_above_hull_meV_per_atom": 132, "magnetic_order": "antiferromagnetic"}, "notes_on_the_results": {"notes": ["Its heat of solution on V is 2.33 eV, counted from fcc Sr (space group Fm-3m, ferromagnetic in r²SCAN, unlike the real metal; the moments lower it by about 8 meV per atom). That is for the growth of the host that favours the solute most, with a chemical potential, counted from the element at 0 K, of −1.42 eV for V, in equilibrium with N₂ gas at 1000 K and 1 bar. At saturation the heat on V is 4.14 eV, with chemical potentials, counted from the elements at 0 K, of −1.26 eV for Sr and −0.87 eV for V, in equilibrium with solid Sr₂VN₃ from the Materials Project. The higher that is, the less dissolves there. The other elements' sites weren't calculated, and may be cheaper.", "Relaxing moves the nearest atoms: 6 N by 0.24 Å outwards on average. By the cell's stress and the host's bulk modulus, each atom of Sr would swell the crystal by 14.1 Å³, or 158% of a mean atom's volume. For the fixed cell's strain, 0.14 eV has been taken off its energy there. For so large a misfit, larger cells changed the heats by up to 0.2 eV in our tests. The Sr has next to no moment.", "The remaining notes are on the crystal's structure and ground state.", "The crystal lies 132 meV per atom above another structure of this formula, one from the Materials Project in space group P-6m2.", "In its magnetic order, a distortion strains the crystal by up to 2.0%, which is averaged out in the structure that is given."]}, "run_times": {"this_property": ["Choice of a supercell: 2 s on 16 vCPUs (AMD EPYC).", "r²SCAN single point, 4 runs (spin-polarised): from 24 s (4 atoms, 4,620 k-points) to 7.8 min (88 atoms, 210 k-points) on 16 vCPUs (AMD EPYC), summing to 9.2 min.", "r²SCAN relaxation in a fixed cell, 2 runs (88 atoms, 3×3×3 k-mesh, spin-polarised): 1.8 min (5 steps) and 2.9 min (7 steps) on 16 vCPUs (AMD EPYC).", "Together these used 3.7 vCPU-hours.", "Its runs, timed or not, include those on the perfect crystal, but not any shared ones behind its elements' energies and its competing phases."]}}